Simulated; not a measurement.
{"formula": "La3RhAg2In3", "space_group": "P-62m", "property": "optical response and colour of a metal", "method": {"name": "r²SCAN", "program": "dft", "known_error": "In our tests on 21 metals, its reflectance near 633 nm missed the measured one by 4 percentage points in the median, but by 19 to 28 in copper, TiN and AuAl₂, and in an earlier test by 38 in VN."}, "notes": ["The spectrum is that of independent particles, without local fields or spin–orbit coupling. The free electrons' damping isn't calculated, but taken as 0.1 eV. The transitions between bands are smeared by 0.1 eV, and their lifetimes, which would smooth peaks and dips, are left out.", "A reflectance is a flat surface's at normal incidence, and the colour is that of its mirror reflection in daylight. They and ε are means over polarisations. The film is free-standing and has that mean ε, and the sunlight is AM1.5G. The sphere is far smaller than the wavelength, and a value for a range is a mean over photon energy.", "r²SCAN puts the filled d bands of Ag too high, so any transitions from them begin too low, in a true metal by some tenths of an eV. r²SCAN misplaces the f levels of La, so the transitions from or to them are unreliable.", "The lowest plasmon is taken as the first energy at which ε₁ rises through zero with an ε₂ under 2, or under 5 if that zero is sharp. The strongest peak of energy loss can lie far higher. Over 8 eV ε₁ often grazes zero, so the plasmon can be many eV wide, and another zero could have counted. Its energy hasn't been tested against measurement."], "values": {"unscreened_plasma_energy_of_free_electrons_eV": 3.18, "least_unscreened_plasma_energy_over_polarisations_eV": 3.08, "polarisation_of_plasmon_and_onset": "none, as they are those of the mean ε", "lowest_plasmon_eV": 11.8, "interband_onset_eV": null, "reflectance_percent": {"450 nm": 48, "550 nm": 53, "633 nm": 55, "650 nm": 55}, "permittivity_at_633_nm": {"ε1": -1.4, "ε2": 19}, "interband_ε2": {"0.5 eV": 62, "0.75 eV": 46, "1 eV": 28, "1.25 eV": 19, "1.5 eV": 21, "2 eV": 19, "3 eV": 11, "5 eV": 6.5}, "plasmonic_quality_−ε1/ε2_at_633_nm": 0.07, "colour_CIELAB": {"L*": 78, "a*": -1, "b*": 4, "C*": 5}, "sunlight_absorbed_by_an_opaque_piece_percent": 44, "daylight_through_a_10_nm_film_percent": 26, "width_of_hyperbolic_range_eV": 0.0, "absorption_of_a_small_sphere_in_water_um2_per_um3": {"400 to 700 nm": 18, "700 to 1350 nm": 6.2}, "mean_interband_ε2_from_800_to_2500_nm": 33}, "structure": {"cell": {"a": 7.632, "c": 4.484}, "sites": [["La", "3f", 0.3986, 0, 0], ["Rh", "1a", 0, 0, 0], ["Ag", "2d", "1/3", "2/3", 0.5], ["In", "3g", 0.765, 0, 0.5]], "relaxed_in": "r²SCAN", "starting_structure": "a calculated one from the Open Quantum Materials Database"}, "ground_state": {"method": "r²SCAN", "program": "dft", "energy_above_hull_meV_per_atom": 39, "magnetic_order": "none"}, "notes_on_the_results": {"notes": ["The free electrons' plasma energy is 3.18 eV (3.1 across c and 3.4 along c). The mean ε₁ first rises through zero at 1.25 eV, but with an ε₂ of 19 that is too damped to count as a plasmon. The lowest zero that is sharp, or has little loss, is the plasmon at 11.80 eV.", "The mean ε₂ of the transitions between bands is already over 1 at 0.3 eV, the lowest energy that is looked at, so no onset is given. A clear window, in which it stays under 1 just above the plasmon, is looked for only where the plasmon lies under 5 eV.", "The absorption of a small sphere of it in water has no strong, clear peak between 0.5 and 5 eV, but rises to 81 μm² per μm³ by 5 eV. The sphere's plasmon needs ε₁ near −3.5 and a small ε₂.", "From 2.66 eV to 3.79 eV, ε₁ is negative for one polarisation and positive for another, and that is the widest of several such stretches. But to count as hyperbolic it has to be larger in size than ε₂ in both, and no such range is 0.05 eV wide. Within that stretch it comes nearest at 3.56 eV, where ε is −2.8 + 9.3i across c and 2.8 + 9.9i along c."]}, "run_times": {"this_property": ["r²SCAN single point with independent-particle optics (9 atoms, 360 k-points, 170 bands, k·p interpolation between the k-points): 2.7 min on 4 vCPUs (AMD EPYC)."]}}